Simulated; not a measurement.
{"material": "amorphous Si₄₆N₃₄C₂₀ at 2.993 g/cm³", "nominal_atomic_percent": {"C": 20.0, "N": 34.0, "Si": 46.0}, "how_its_cells_were_made": "Learned potentials (NEPs) cooled 6 melts of about 100 atoms (starting temperature 4200 to 4600 K) at 9.2 to 40 K/ps, at the stated density. Of several coolings of each, the amorphous one of lowest energy was annealed by the learned potential PET-MAD. The amorphous ones were 1 from NEP89 and 4 from the NEP fitted to PBEsol. VASP, in r²SCAN+rVV10 without spin, then relaxed each glass's atoms at 0 K. Springs hindered gas molecules from forming while it was hot. The density is an input. So fast a quench leaves far more dangling bonds than a real film has, and the composition may really crystallise or unmix.", "remarks": ["Some of these results are doubtful; see the notes after them."], "cell": "Number 4 of 5. One cell's values scatter about the glass's.", "atoms_in_the_cell": {"C": 20, "N": 34, "Si": 46}, "structure": {"method": "A learned potential's quench, last relaxed in r²SCAN+rVV10 by our DFT code.", "cubic_cell_side_angstrom": 10.367, "positions_angstrom": {"C": [[4.14, 8.6, 9.64], [2.33, 4.26, 5.33], [9.35, 3.46, 9.14], [6.53, 8.5, 3.67], [0.61, 2.34, 7.13], [2.82, 6.0, 0.64], [9.38, 2.86, 1.46], [8.54, 0.86, 6.52], [4.79, 10.35, 3.98], [3.7, 3.36, 7.63], [1.03, 7.52, 8.94], [7.04, 2.21, 0.37], [7.66, 6.49, 5.37], [1.16, 6.98, 5.92], [4.35, 5.03, 2.85], [8.59, 8.04, 10.36], [0.58, 9.93, 6.89], [9.48, 8.97, 4.36], [1.91, 3.2, 9.96], [5.79, 6.8, 1.26]], "N": [[2.86, 10.37, 1.56], [4.4, 2.72, 3.91], [2.1, 9.32, 4.34], [9.9, 5.02, 4.05], [4.5, 7.48, 5.48], [5.73, 1.87, 6.27], [1.74, 3.53, 2.5], [5.82, 9.91, 1.18], [0.08, 5.5, 0.94], [8.62, 8.61, 7.46], [7.25, 3.74, 3.49], [7.64, 5.07, 0.31], [1.03, 8.3, 1.27], [7.75, 0.81, 2.93], [3.42, 6.39, 7.79], [9.3, 0.48, 9.3], [5.54, 4.6, 5.56], [10.05, 1.84, 4.17], [4.36, 1.29, 9.79], [8.53, 6.75, 2.49], [5.83, 9.55, 6.63], [6.71, 3.89, 8.15], [0.26, 0.57, 2.14], [9.01, 5.92, 7.79], [3.79, 8.07, 2.42], [2.9, 9.05, 7.14], [1.23, 6.69, 3.27], [1.18, 4.93, 7.81], [8.63, 3.74, 6.08], [4.85, 4.09, 10.27], [6.67, 10.19, 8.86], [1.71, 10.23, 9.69], [6.38, 7.23, 8.12], [2.94, 1.21, 5.71]], "Si": [[5.62, 8.7, 8.22], [6.35, 10.11, 2.86], [9.31, 9.54, 6.19], [5.41, 8.96, 5.07], [6.53, 3.89, 9.92], [5.47, 3.49, 6.92], [9.52, 2.29, 5.78], [5.24, 6.82, 3.06], [2.8, 4.89, 7.2], [8.4, 4.26, 7.74], [2.88, 7.03, 9.35], [0.39, 2.34, 2.58], [5.97, 0.78, 10.27], [9.41, 0.32, 3.4], [5.8, 6.26, 5.2], [1.06, 5.47, 4.82], [0.74, 3.47, 8.6], [1.24, 10.03, 1.07], [2.15, 10.09, 5.94], [10.33, 7.56, 0.08], [7.82, 7.08, 7.25], [2.31, 2.61, 6.42], [3.1, 3.86, 3.61], [3.09, 7.48, 6.5], [10.03, 5.97, 2.63], [1.72, 4.43, 0.87], [3.35, 10.32, 10.21], [5.56, 4.0, 3.88], [4.52, 1.43, 5.02], [3.33, 9.69, 3.1], [9.19, 4.36, 0.37], [1.49, 9.18, 8.28], [4.99, 8.38, 0.9], [8.31, 9.31, 9.09], [7.6, 6.75, 0.9], [4.53, 5.34, 1.05], [6.73, 0.61, 6.97], [8.08, 7.68, 3.95], [3.66, 2.95, 9.49], [0.83, 8.13, 4.46], [10.05, 0.89, 7.76], [2.28, 7.25, 1.9], [0.33, 6.4, 7.6], [8.29, 4.73, 4.73], [7.73, 2.48, 2.24], [8.86, 1.95, 10.18]]}}, "density": {"method": "It's an input.", "g_per_cm3": 2.99}, "pressure": {"method": "The static pressure at that density, in r²SCAN+rVV10 by our DFT code.", "known_error": "It was within 1.5 GPa of VASP's in 19 films. It depends on the quench, and isn't a prediction of a deposited film's stress.", "gpa": -6.1}, "thermal_conductivity": {"method": "Calculated by the harmonic theory of Allen and Feldman, in r²SCAN+rVV10 without spin, by our plane-wave PAW DFT code. That relaxed the cell's atoms again at its volume, to 0.003 eV/Å, and found its force constants by perturbation theory, at 500 eV and the k-point (¼, ¼, ¼). They were interpolated to 4×4×4 wavevectors, with the long-ranged forces of the Born charges. A mode's diffusivity sums its couplings to the others by the heat flux, and we gave that sum's delta function a Gaussian's standard deviation of 1.8 meV, which is four spacings of the lower half of the modes. The modes have Bose–Einstein statistics, and the structure is frozen at every temperature. Anharmonicity, the long free paths of sound waves, any electrons' heat and a film's interfaces are left out.", "known_error": "It failed its check, and can read far too low. For 17 films of silicon nitride, silicon and carbon at room temperature, it gave a median 0.7 of the measured value, and 0.4 to 1.0 for eight in ten. It told them apart no better than one constant does. Hydrogenated silicon came out at a third of the measured value, and a bulk diamond-like carbon at under a tenth. Three carbon films read 0.8 to 1.5 at room temperature, and 0.4 to 0.9 at 100 K.", "cautions": ["Some of these results are doubtful; see the notes after them."], "at_300_k_w_per_m_k": 1.54, "along_x_y_and_z_at_300_k_w_per_m_k": [1.59, 1.55, 1.49], "by_temperature_w_per_m_k": {"100 K": 0.567, "150 K": 0.927, "200 K": 1.2, "250 K": 1.4, "300 K": 1.54, "400 K": 1.73, "500 K": 1.84, "600 K": 1.91}, "notes_on_the_results": {"cautions": ["In this cell, halving or doubling the Gaussian changes the value at 300 K by 14%.", "In this cell, halving or doubling the Gaussian changes the value at 100 K by 31%."]}}, "dielectric_response": {"method": "Perturbation theory in r²SCAN+rVV10 by our DFT code, on a shifted 2×2×2 mesh, with the ions' part from the harmonic modes at Γ. One soft mode can dominate that part in a cell.", "known_error": "These weren't checked against measurements, and defect levels in a quenched cell's gap can inflate them. In 16 cells the electronic constant was a median 7% above that of a method in VASP, and the static one 11%.", "electronic_dielectric_constant": 5.42, "static_dielectric_constant": 10.2, "mean_born_charges_e": {"C": -2.52, "N": -2.75, "Si": 3.13}}, "notes_on_the_results": {"remarks": ["1 of the 6 melts ended with crystallites or stacked layers, and is left out."]}, "run_times": ["r²SCAN+rVV10 relaxation, perturbation theory with a field and Allen–Feldman sums in our DFT code (100 atoms): 596 s on 16 vCPUs (AMD EPYC)."]}